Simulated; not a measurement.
{"formula": "Sr2ScWO6", "space_group": "P2_1/c", "property": "magnetic ground state among collinear orders", "method": {"name": "r²SCAN+U (U = 3 eV on W)", "program": "dft", "known_error": "On oxides and halides with a U in our tests, it told rightly whether a magnet has a net moment or is an antiferromagnet in 158 of 184, missed measured ordered moments by 0.3 μB on average, and gave an order to 10 of 11 that really have none. Its competing phases and elements may have used any of our builds. Put on one zero, their energies agreed within 0.13 meV per atom in nine of ten, but about one magnetic run in fifty ended in another state."}, "notes": ["The moments are spins alone, and a site's is that within a sphere whose radius is about 0.4 of its atom's shortest bond. That holds only a third to three quarters of a 4d or 5d ion's spin.", "The values with spin–orbit coupling rest on a further run, with no atom moved and the spins started along c. All the others leave it out.", "The gap in r²SCAN+U may be too narrow, but a U on Mo or W can also open a gap in a crystal that is really a metal.", "The magnetic orders were compared without spin–orbit coupling, which is strong on W, and can change which is lowest.", "A U can give moments to a compound with one d electron that really has none, as it does the metal SrVO₃, and VO₂, whose ions really pair."], "caution": "Some of these results are doubtful; see the notes after them.", "values": {"magnetic_order": "antiferromagnetic", "kind_of_order_is_decided_in_this_method": true, "net_moment_μB_per_formula_unit": 0.0, "site_moments_μB": {"W": [0.42, -0.42]}, "with_spin_orbit": {"sizes_of_spin_moments_μB": {"W": 0.4}}, "without_it_on_the_same_k_points": {"sizes_of_spin_moments_μB": {"W": 0.42}}, "list_of_orders": [{"order": "the ground state's order (spins opposed in none of the W–W pairs at 5.65 Å, all at 5.68 Å and none at 5.71 Å)", "energy_meV_per_magnetic_atom": -0.8}, {"order": "parallel spins", "energy_meV_per_magnetic_atom": 0}, {"order": "spins opposed in none of the W–W pairs at 5.65 Å, 1/3 at 5.68 Å and all at 5.71 Å", "energy_meV_per_magnetic_atom": 0.5}, {"order": "spins opposed in none of the W–W pairs at 5.65 Å, 1/3 at 5.68 Å and half at 5.71 Å", "energy_meV_per_magnetic_atom": 1.3}, {"order": "spins opposed in all of the W–W pairs at 5.65 Å, 1/3 at 5.68 Å and half at 5.71 Å", "energy_meV_per_magnetic_atom": 1.8}]}, "structure": {"cell": {"a": 5.67, "b": 5.654, "c": 9.85, "beta": 124.75}, "sites": [["Sr", "4e", 0.2462, 0.0214, 0.7479], ["Sc", "2a", 0, 0, 0], ["W", "2d", 0.5, 0, 0.5], ["O", "4e", 0.1945, 0.2144, 0.4722], ["O", "4e", 0.268, 0.7323, 0.4734], ["O", "4e", 0.3064, 0.0082, 0.2546]], "relaxed_in": "r²SCAN+U (U = 3 eV on W)", "starting_structure": "a calculated one from the Alexandria database"}, "ground_state": {"method": "r²SCAN+U", "program": "dft", "energy_above_hull_meV_per_atom": 0}, "notes_on_the_results": {"notes": ["By their coarse meshes of k-points, the list's energies can be several meV off.", "The crystal's relaxation began in space group P-1 with 20 atoms in the primitive cell, and ended within 0.03 Å of the higher symmetry of space group P2_1/c.", "The lowest calculated mixture of competing phases rests on the fitted energy of W, with which that metal's compounds are usually off by 0.1 eV for each of its atoms, and seldom by over 0.3. Alloys and other metal-rich compounds of W are left out in r²SCAN+U, and one of them might lower the mixture.", "Spins are parallel out to 5.65 Å, and opposed in all of the W–W pairs at 5.68 Å and in none at 5.71 Å. The spins form alternating (1 0 −2) layers, 4.6 Å apart.", "This is the lowest state found from ten collinear starts. The list's distances and energies, per W, are from rougher runs with fewer k-points, on the structure relaxed from parallel spins. With the full k-points, this state lies 1.1 meV per W below parallel spins. Relaxing the crystal in its magnetic order failed or led to another order, so its structure is not its own minimum. The list leaves out further states, from +1.9 up.", "The electrons with a U may settle in several states, and this is the lowest that a search found in this cell."]}}